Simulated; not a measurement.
{"formula": "Y3Zr3IrTe2", "space_group": "P-62m", "property": "optical response and colour of a metal", "method": {"name": "r²SCAN", "program": "dft", "known_error": "In our tests on 21 metals, its reflectance near 633 nm missed the measured one by 4 percentage points in the median, but by 19 to 28 in copper, TiN and AuAl₂, and in an earlier test by 38 in VN."}, "notes": ["The spectrum is that of independent particles, without local fields or spin–orbit coupling. The free electrons' damping isn't calculated, but taken as 0.1 eV. The transitions between bands are smeared by 0.1 eV, and their lifetimes, which would smooth peaks and dips, are left out.", "A reflectance is a flat surface's at normal incidence, and the colour is that of its mirror reflection in daylight. They and ε are means over polarisations. The film is free-standing and has that mean ε, and the sunlight is AM1.5G. The sphere is far smaller than the wavelength, and a value for a range is a mean over photon energy. The dip is the lowest clear local minimum from 390 to 750 nm, and its place is only rough.", "The lowest plasmon is taken as the first energy at which ε₁ rises through zero with an ε₂ under 2, or under 5 if that zero is sharp. The strongest peak of energy loss can lie far higher. Over 8 eV ε₁ often grazes zero, so the plasmon can be many eV wide, and another zero could have counted. Its energy hasn't been tested against measurement."], "values": {"unscreened_plasma_energy_of_free_electrons_eV": 2.79, "least_unscreened_plasma_energy_over_polarisations_eV": 1.64, "polarisation_of_plasmon_and_onset": "along c", "lowest_plasmon_eV": 15.94, "interband_onset_eV": null, "reflectance_percent": {"450 nm": 38, "550 nm": 46, "633 nm": 54, "650 nm": 55}, "permittivity_at_633_nm": {"ε1": -0.97, "ε2": 14}, "dip_in_reflectance": {"wavelength_nm": 450, "reflectance_percent": 38}, "interband_ε2": {"0.5 eV": 56, "0.75 eV": 34, "1 eV": 33, "1.25 eV": 32, "1.5 eV": 20, "2 eV": 13, "3 eV": 12, "5 eV": 8.0}, "plasmonic_quality_−ε1/ε2_at_633_nm": 0.07, "colour_CIELAB": {"L*": 74, "a*": 3, "b*": 9, "C*": 9}, "sunlight_absorbed_by_an_opaque_piece_percent": 47, "daylight_through_a_10_nm_film_percent": 34, "width_of_hyperbolic_range_eV": 0.0, "absorption_of_a_small_sphere_in_water_um2_per_um3": {"400 to 700 nm": 17, "700 to 1350 nm": 5.5}, "mean_interband_ε2_from_800_to_2500_nm": 34}, "structure": {"cell": {"a": 8.09, "c": 3.886}, "sites": [["Y", "3f", 0.3991, 0, 0], ["Zr", "3g", 0.7649, 0, 0.5], ["Ir", "1a", 0, 0, 0], ["Te", "2d", "1/3", "2/3", 0.5]], "relaxed_in": "r²SCAN", "starting_structure": "a calculated one from the Open Quantum Materials Database"}, "ground_state": {"method": "r²SCAN", "program": "dft", "energy_above_hull_meV_per_atom": 70, "magnetic_order": "none"}, "notes_on_the_results": {"notes": ["The free electrons' plasma energy is 2.79 eV (1.6 across c and 4.2 along c). The plasmon is given for light polarised along c, where the crystal conducts best. That polarisation's ε₁ first rises through zero at 0.90 eV, but with an ε₂ of 25 that is too damped to count as a plasmon. The lowest zero that is sharp, or has little loss, is the plasmon at 15.94 eV.", "For light polarised along c, the ε₂ of the transitions between bands is already over 1 at 0.3 eV, the lowest energy that is looked at, so no onset is given. A clear window, in which it stays under 1 just above the plasmon, is looked for only where the plasmon lies under 5 eV.", "At 633 nm, by axis, ε is 4.0 + 16i across c and −11 + 11i along c. Depending on the polarisation, it reflects 46% across c and 69% along c, a contrast of 23 points.", "Between 0.5 and 5 eV, a small sphere of it in water absorbs with its most prominent peak at 2.56 eV, where its cross-section for each volume is 21 μm² per μm³ and ε is 0.23 + 6.1i for the polarisation that absorbs most. By 5 eV that cross-section has risen further, to 58. The sphere's plasmon needs ε₁ near −3.5 and a small ε₂.", "From 1.37 eV to 2.54 eV, ε₁ is negative for one polarisation and positive for another, and that is the widest of several such stretches. But to count as hyperbolic it has to be larger in size than ε₂ in both, and no such range is 0.05 eV wide. Within that stretch it comes nearest at 2.32 eV, where ε is 4.9 + 14i across c and −2.5 + 7.0i along c."]}, "run_times": {"this_property": ["r²SCAN single point with independent-particle optics (9 atoms, 297 k-points, 159 bands, k·p interpolation between the k-points): 83 s on 4 vCPUs (AMD EPYC)."]}}